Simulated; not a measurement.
{"what": "The passage of one O atom through graphene with a Stone–Wales defect.", "series": ["Non-metal atoms through graphene with a Stone–Wales defect (the atom changes)", "O atoms through openings in graphene (the opening changes)", "O atoms through sheets with a Stone–Wales defect (the sheet changes)"], "method": "Plane-wave PAW DFT in VASP 6.6.1, with Gaussian smearing of 0.05 eV, and a correction of the energy for the cell's dipole. Structures, and every value that names no other method, are from r²SCAN+rVV10 on a shifted 2×2 k-mesh, at its own lattice constant. Structures, paths and vibrations are on quicker settings (450 eV, coarser grids and softer datasets), and the values under energies are single points at 500 eV. At each minimum and top the next lower total moment was tried too. So was the next higher, if the free guest and the empty sheet have that much, if moments were opposed, or if the gap for turning a spin was under 1.2 eV. Where a low-lying state had two or more unpaired electrons on separate atoms, one start with those opposed was tried as well. The values of HSE06+D3(BJ), rev-vdW-DF2, RPBE+D3(0) are single points at those structures, from r²SCAN+rVV10's lowest spin state and any of another total within 0.4 eV, and not their own minima or saddles. D3 is added by the library dftd3, with no three-body term. Each value under energies includes the change that r²SCAN+rVV10 gave on a shifted 4×4 k-mesh. The periodic cell is neutral, with one guest, and the sheet free-standing, with no substrate or field. Spin is collinear, with no spin–orbit coupling. Energies are static, with no zero-point or thermal terms, except where they say so.", "search": "The learned potential PET-MAD-S 1.6 proposed the structures: it dropped the atom on up to ten spots of each face (or of one, where they're alike) and put it at 16 random places in the sheet, all within 2.5 Å of the defect's middle, and relaxed 3 ways through, of which 1 had its minima relaxed in DFT. The minima and tops given here were then relaxed in r²SCAN+rVV10, with every atom free and the cell fixed, by our own optimiser. A hop's images were roughly relaxed across it, each with a spring to its proposed place, and its saddle was then converged with no spring. A saddle's order was tested only in the guest's own vibrations. The atom was also dropped into the widest channel in r²SCAN+rVV10 itself, and straight over the potential's best landing if that lay within the sheet and no other drop had reached it. The path is the lowest over all those hops, which may be joined through copies by symmetry. Hops that looked far lower than the highest weren't climbed. No path was tried on which the atom stays behind in place of one of the sheet's, or carries one away, so a lower route may exist.", "lab_check": "This kind missed its only measured barrier: r²SCAN+rVV10 gives 4.2 eV for H through flat graphene, four times the 1.0 eV that one lab infers for it (Sun et al., arXiv:1912.09220), perhaps of another process. H's binding to graphene is within 3% of a value inferred from its lifetime on graphite, and Si's bond in graphene's vacancy within 4% of its imaged length. Six of seven observed sites or moments are right. The exception is H on h-BN, which is seen on B in a thin film, and here rests unbonded. Nothing is checked for the chalcogenides, or for a barrier at a defect.", "known_errors": "The search can miss a lower path or minimum. Two random cases that were searched again, harder and from another seed, gave the same within 1 meV, which is too few to say how often. The cell's size is still untested for atoms. The other functionals are at the main one's lattice constant, so part of their spread is strain. In graphene and h-BN, RPBE gains about 0.8 eV for each Å by which the sheet's bonds lengthen in all, which can be most of a low barrier, and rev-vdW-DF2 a third of that. ", "definitions": "A minimum counts if the guest has pulled none of the sheet's atoms from its place and lies within 3.3 Å of the defect's axis, or else only where no other was found. A landing is the lowest such one that an atom dropped from that side relaxed into, which can lie within the sheet, or any lower one on the paths at over 0.5 Å from the middle on that side, if the way from there has the same top. A barrier is the path's top over that landing, so it leaves out the energy to get away again afterwards. The binding energy is the free atom's and the empty sheet's, less that of the deepest minimum that counts, which needn't lie on the path. A height is over the sheet's middle plane, as that lies about the atom. ", "empty_sheet": {"cell": "C72", "lattice_constant_A": 2.456, "faces_are_alike": true, "widest_straight_channel_radius_to_the_nuclei_A": 1.5, "buckling_A": 1.26, "cell_moment_muB": 0, "about": "It was relaxed from the lowest form that an earlier search, in our DFT code, had found from starts near the plain cut. One whose atoms have hopped to other sites could be lower.", "largest_move_as_the_opening_relaxed_A": 0.67}, "free_atom_moment_muB": {"r²SCAN+rVV10": 2.0, "HSE06+D3(BJ)": 2.0, "rev-vdW-DF2": 2.0, "RPBE+D3(0)": 2.0}, "outcome": "In r²SCAN+rVV10 the top lies 1.1 eV under the free atom, so the barrier and any rate are only those of moving between two bound sites, and not of getting free.", "energies": {"barrier_from_above_eV": {"r²SCAN+rVV10": 2.25, "HSE06+D3(BJ)": 2.24, "rev-vdW-DF2": 2.26, "RPBE+D3(0)": 2.46}, "binding_energy_eV": {"r²SCAN+rVV10": 3.39, "HSE06+D3(BJ)": 3.22, "rev-vdW-DF2": 3.72, "RPBE+D3(0)": 3.35}, "top_over_the_free_atom_eV": {"r²SCAN+rVV10": -1.15, "HSE06+D3(BJ)": -0.98, "rev-vdW-DF2": -1.47, "RPBE+D3(0)": -0.89}, "deepest_minimum_over_half_a_molecule_of_O₂_eV": {"r²SCAN+rVV10": -0.59, "HSE06+D3(BJ)": -0.54, "rev-vdW-DF2": -0.66, "RPBE+D3(0)": -0.46}, "top_over_half_a_molecule_of_O₂_eV": {"r²SCAN+rVV10": 1.66, "HSE06+D3(BJ)": 1.7, "rev-vdW-DF2": 1.6, "RPBE+D3(0)": 2.0}, "deepest_minimum_over_an_adatom_on_the_perfect_sheet_eV": {"r²SCAN+rVV10": -1.6, "HSE06+D3(BJ)": -1.62, "rev-vdW-DF2": -1.54, "RPBE+D3(0)": -1.53}, "top_over_an_adatom_on_the_perfect_sheet_eV": {"r²SCAN+rVV10": 0.65, "HSE06+D3(BJ)": 0.62, "rev-vdW-DF2": 0.71, "RPBE+D3(0)": 0.93}}, "agreement": {"barrier_from_above": "The 4 functionals span 0.22 eV (10% of r²SCAN+rVV10's value), and agree on the sign.", "binding_energy": "The 4 functionals span 0.50 eV (15% of r²SCAN+rVV10's value), and agree on the sign.", "top_over_the_free_atom": "The 4 functionals span 0.58 eV (50% of r²SCAN+rVV10's value), and agree on the sign."}, "the_guest's_vibrations_per_cm": {"about": "Harmonic, and negative where imaginary. The sheet is held still, so the top's lowest, which is taken as the one along the path, can be real. Those under about 100, or 200 for H, are within the noise.", "at_the_landing_from_above": [418, 731, 828], "at_the_top": [-183, 702, 1276]}, "what_zero_point_energy_would_add_to_the_barrier_eV": 0.0, "rates": {"about": "Passages a second of an atom at the upper landing, by harmonic transition-state theory with no tunnelling: the prefactor times exp(−barrier/kT). The prefactor has only the guest's own vibrations and zero-point energy, with the sheet held still and soft or imaginary modes taken as at least 50 cm⁻¹, so it's rough, by a factor of ten or more. It leaves out getting away on the far side, and the atom's leaving, pairing or etching the sheet by easier ways.", "at_25_C": {"log10_of_the_prefactor_per_s": 12.7, "log10_of_the_rate_per_s": {"r²SCAN+rVV10": -25.3, "HSE06+D3(BJ)": -25.1, "rev-vdW-DF2": -25.5, "RPBE+D3(0)": -28.9}, "spread_in_decades": 3.7}, "at_400_C": {"log10_of_the_prefactor_per_s": 12.9, "log10_of_the_rate_per_s": {"r²SCAN+rVV10": -4.0, "HSE06+D3(BJ)": -3.9, "rev-vdW-DF2": -4.0, "RPBE+D3(0)": -5.5}, "spread_in_decades": 1.6}}, "landing_from_above": {"height_A": 1.27, "nearest_neighbours_A": {"C": [1.38, 1.39]}, "moment_in_the_guest's_paw_sphere_muB": 0.0, "guest_bader_charge_e": -1.15, "largest_move_of_a_sheet_atom_A": 0.83, "sheet_bonds_opened": ["C–C from 1.47 to 2.17 Å"], "cell_moment_muB": 0}, "top_of_the_path": {"height_A": 0.05, "nearest_neighbours_A": {"C": [1.29, 1.32]}, "moment_in_the_guest's_paw_sphere_muB": 0.0, "guest_bader_charge_e": -1.29, "largest_move_of_a_sheet_atom_A": 0.87, "sheet_bonds_opened": ["C–C from 1.45 to 2.40 Å"], "cell_moment_muB": 0, "energy_of_deforming_the_sheet_alone_eV": 4.92}, "path": {"about": "From above to below, in r²SCAN+rVV10 on the quicker settings and the coarser mesh. Energies count from the landing from above, and the images' include the smearing's entropy. Images are only roughly relaxed, on springs, and can lie a few per cent over a saddle. Of two humps in a hop that mirror each other only one was climbed.", "steps": [{"minimum_eV": 0.0, "height_A": 1.27, "nearest_neighbours_A": {"C": [1.38, 1.39]}}, {"hop": "climbed", "top_eV": 1.6, "images_height_A": [1.27, 1.6, 1.74, 1.63, 1.45], "images_eV": [0.0, 1.36, 1.6, 1.36, 0.9], "images_cell_moment_muB": [0.0, 0.0, 0.0, 0.0, 0.0]}, {"minimum_eV": 0.9, "height_A": 1.45, "nearest_neighbours_A": {"C": [1.43, 1.48]}}, {"hop": "climbed", "top_eV": 1.12, "images_height_A": [1.45, 1.44, 1.33, 1.23, 1.13], "images_eV": [0.9, 0.92, 1.12, 0.9, 0.8], "images_cell_moment_muB": [0.0, 0.0, 0.0, 0.0, 0.0]}, {"minimum_eV": 0.8, "height_A": 1.13, "nearest_neighbours_A": {"C": [1.35, 1.39]}}, {"hop": "climbed", "top_eV": 2.27, "images_height_A": [1.13, 1.13, 1.07, 0.77, 0.05, -0.41, -0.86, -1.13], "images_eV": [0.8, 0.98, 1.27, 1.6, 2.27, 1.97, 1.13, 0.8], "images_cell_moment_muB": [0.0, 0.0, 0.0, 0.0, 0.0, 0.0, 0.0, 0.0]}, {"minimum_eV": 0.8, "height_A": -1.13, "nearest_neighbours_A": {"C": [1.35, 1.39]}}, {"hop": "it gave no reliable top, but its images lie well under the highest hop's", "highest_image_eV": 1.27}, {"minimum_eV": 0.9, "height_A": -1.45, "nearest_neighbours_A": {"C": [1.43, 1.48]}}, {"hop": "climbed", "top_eV": 1.6, "images_height_A": [-1.45, -1.56, -1.74, -1.6, -1.27], "images_eV": [0.9, 1.26, 1.6, 1.36, 0.0], "images_cell_moment_muB": [0.0, 0.0, 0.0, 0.0, 0.0]}, {"minimum_eV": 0.0, "height_A": -1.27, "nearest_neighbours_A": {"C": [1.38, 1.39]}}], "crosses_this_far_from_the_axis_A": 2.0}, "structures": {"about": "Cartesian positions in Å, from r²SCAN+rVV10, of the guest and then of 24 of the sheet's atoms about its way.", "cell": [[14.737, 0.0, 0.0], [-7.368, 12.762, 0.0], [0.0, 0.0, 14.0]], "empty": ["C -0.31 -0.54 -0.23", "C 0.31 0.54 0.23", "C -1.69 2.41 0.22", "C -0.36 1.84 0.39", "C -1.77 3.87 0.26", "C 0.36 -1.84 -0.39", "C 1.69 -2.41 -0.22", "C 1.77 0.61 0.39", "C 2.93 -0.25 0.22", "C 0.72 2.67 0.63", "C 1.95 1.96 0.63", "C 0.66 4.05 0.57", "C 2.92 -1.69 0.00", "C -5.48 0.32 -0.11", "C -4.24 -0.40 -0.26", "C -4.34 -1.82 -0.39", "C -3.17 -2.60 -0.57", "C -2.93 0.25 -0.22", "C -1.77 -0.61 -0.39", "C -4.18 2.41 0.00", "C -2.92 1.69 0.00", "C -0.66 -4.05 -0.57", "C -1.95 -1.96 -0.63", "C -0.72 -2.67 -0.63"], "landing_from_above": ["O -0.39 0.92 1.73", "C -0.23 -0.59 0.08", "C 0.46 0.15 0.94", "C -1.79 2.54 0.56", "C -0.54 2.07 1.00", "C -1.82 3.95 0.28", "C 0.41 -1.85 -0.34", "C 1.72 -2.43 -0.15", "C 1.85 0.51 0.81", "C 2.99 -0.29 0.43", "C 0.68 2.68 0.72", "C 1.91 1.93 0.78", "C 0.64 4.01 0.31", "C 2.95 -1.71 0.13", "C -5.46 0.33 0.05", "C -4.21 -0.39 -0.05", "C -4.31 -1.79 -0.28", "C -3.14 -2.55 -0.52", "C -2.90 0.28 0.11", "C -1.71 -0.59 -0.09", "C -4.21 2.43 0.19", "C -2.96 1.72 0.34", "C -0.65 -4.02 -0.63", "C -1.91 -1.91 -0.51", "C -0.69 -2.64 -0.62"], "top_of_the_path": ["O -2.00 0.11 -0.45", "C -0.04 -0.67 -0.99", "C 0.38 0.47 -0.33", "C -1.74 2.44 0.04", "C -0.40 1.78 0.00", "C -1.79 3.88 0.22", "C 0.53 -2.01 -0.91", "C 1.78 -2.51 -0.51", "C 1.77 0.58 0.02", "C 2.94 -0.28 -0.06", "C 0.67 2.62 0.35", "C 1.91 1.93 0.38", "C 0.63 4.00 0.47", "C 2.97 -1.71 -0.25", "C -5.56 0.38 -0.11", "C -4.35 -0.32 -0.36", "C -4.29 -1.77 -0.44", "C -3.10 -2.58 -0.65", "C -3.23 0.51 -0.34", "C -1.40 -0.82 -1.15", "C -4.31 2.53 0.13", "C -3.10 1.86 -0.05", "C -0.62 -4.13 -0.55", "C -1.83 -2.12 -1.09", "C -0.61 -2.84 -1.00"]}, "run_times": ["r²SCAN+rVV10 relaxations of the perfect sheet's unit in VASP, at eight lattice constants (2 atoms): 292 s on 8 vCPUs (AMD EPYC).", "r²SCAN+rVV10 relaxation in VASP, with any trials of other spin states, 12 runs (72 to 73 atoms): 642 to 21,415 s each on 16 vCPUs (AMD EPYC, Intel Xeon).", "a search for resting places and paths, by the learned potential PET-MAD-S 1.6 (73 atoms): 939 s on 8 vCPUs (AMD EPYC).", "r²SCAN+rVV10 relaxation of one image across its path, in VASP, 24 runs (73 atoms): 748 to 7,602 s each on 16 vCPUs (AMD EPYC, Intel Xeon).", "r²SCAN+rVV10 search for the lowest crossing of two spin states, in VASP, 2 runs (73 atoms): 14,736 to 17,526 s each on 16 vCPUs (AMD EPYC, Intel Xeon).", "r²SCAN+rVV10 search for a saddle in VASP, which didn't settle, 2 runs (73 atoms): 10,798 to 26,457 s each on 16 vCPUs (AMD EPYC).", "r²SCAN+rVV10 search for a saddle in VASP, with the guest's vibrations and any trials of other spin states there, 5 runs (73 atoms): 2,895 to 20,601 s each on 16 vCPUs (AMD EPYC, Intel Xeon).", "single points in VASP, with any trials of other spin states, by r²SCAN+rVV10, rev-vdW-DF2, RPBE+D3(0), 3 runs (72 to 73 atoms): 1,383 to 4,059 s each on 16 vCPUs (AMD EPYC).", "single points in VASP, with any trials of other spin states, by r²SCAN+rVV10, HSE06+D3(BJ), 3 runs (72 to 73 atoms): 1,512 to 4,450 s each on 32 vCPUs (AMD EPYC).", "single points in VASP, with any trials of other spin states, by r²SCAN+rVV10 (72 atoms): 1,888 s on 16 vCPUs (AMD EPYC).", "the guest's vibrations by finite differences, in r²SCAN+rVV10, in VASP (73 atoms): 517 s on 16 vCPUs (Intel Xeon).", "single points in VASP, with any trials of other spin states, by r²SCAN+rVV10, rev-vdW-DF2, RPBE+D3(0), 2 runs (1 to 2 atoms): 398 to 596 s each on 8 vCPUs (AMD EPYC).", "single points in VASP, with any trials of other spin states, by r²SCAN+rVV10, HSE06+D3(BJ), 2 runs (1 to 2 atoms): 380 to 462 s each on 8 vCPUs (AMD EPYC).", "single points in VASP, with any trials of other spin states, by r²SCAN+rVV10 (1 atoms): 135 s on 8 vCPUs (AMD EPYC).", "r²SCAN+rVV10 relaxation in VASP, with any trials of other spin states (2 atoms): 500 s on 8 vCPUs (AMD EPYC)."]}